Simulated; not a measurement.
{"reaction": "TiEt(OMe)3 → TiH(OMe)3 + C2H4", "what": "β-Hydride elimination from Et in ethyltrimethoxotitanium, in the gas", "ligands": {"Et": "ethyl", "OMe": "methoxo"}, "about": "Each species is calculated as one uncharged molecule in vacuum, in its lowest form found, whatever its form in a real solid, liquid or vapour. Molecules are chosen to fill series, and some have never been made.", "series": ["β-Hydride elimination from Et in MEt(OMe)3, in the gas", "β-Hydride elimination from X in Ti(OMe)3X, in the gas", "β-Hydride elimination from Et in TiEtZ3, in the gas"], "method": {"program": "The DFT code, in Gaussian basis sets, with all electrons and scalar relativity (X2C).", "structures": "Shapes, conformers and spins were searched with the learned potential OrbMol-v2. The lowest few of each spin were then relaxed in PBE0-D3(BJ), which also gave the harmonic vibrations. That used x2c-TZVPPall on C and H, and the energies' basis on other atoms.", "energies": "Single points on those structures, each with a search for lower electronic states, in x2c-TZVPPall (quadruple zeta from K on) with added diffuse functions, and with no counterpoise correction. Open shells are unrestricted, and so is a singlet where that lowers it. Each species has the spin that is lowest in ωB97M-V, which is the main method. ωB97M(2) is a double hybrid.", "CCSD(T)": "On restricted Hartree–Fock orbitals, in x2c-TZVPPall, plus MP2's change on going to x2c-QZVPPall with added diffuse functions. Hf to Hg instead have cc-pwCVTZ-PP and cc-pwCVQZ-PP, with core potentials. The valence is correlated, with any shells just under it, and the rest is frozen. It isn't extrapolated to a complete basis.", "thermal_terms": "An ideal gas at 1 bar, of rigid rotors with PBE0-D3(BJ)'s unscaled harmonic vibrations. The entropy of modes under about 100 cm⁻¹ is damped by Grimme's formula. Only one conformer counts, so entropies and free energies of floppy molecules are rough. All the methods share these terms, and the spin–orbit shift.", "charges_and_bond_orders": "Intrinsic charges and spin populations come from the DFT code's own form of intrinsic atomic orbitals, and bond orders are Wiberg–Mayer indices in similar orbitals.", "spin_orbit_coupling": "Only degenerate radicals' first-order lowering is counted, from their PBE0 orbitals, or for a free atom from the DFT code's built-in PBE atom."}, "check_against_measurements": "This kind of step is unchecked, as the check had no such case. On 16 measured enthalpies of reductive elimination (of H2, CH4, SiH4 or a halogen, mostly from groups 13 and 14), ωB97M-V is off by a mean of 11 kJ/mol (3.7%), and passes the marks that were set beforehand.", "check_of_the_search": "Of 139 random reactions that were searched again, with 2.5 times the effort and other random starts, 0 of 263 species and 2 of 32 saddles came out over 4 kJ/mol lower. The largest fall in a barrier was 41 kJ/mol (13%). The reaction enthalpies moved by a mean of 0.1 kJ/mol (0.04%). That leaves out 1 whose repeat hadn't ended.", "products_less_reactants": {"enthalpy_at_298_K_kJ_per_mol": {"ωB97M-V": 120.4, "PBE0-D3(BJ)": 138.0, "r²SCAN-D4": 133.6, "ωB97M(2)": 123.6, "CCSD(T)": 123.1}, "agreement": "The 5 values agree on its sign. They span 18 kJ/mol, or 15% of ωB97M-V's.", "its_parts_kJ_per_mol": {"ωB97M-V electronic energy": 135.5, "spin–orbit shift": 0.0, "PBE0-D3(BJ) zero-point energy": -15.9, "heating to 298 K": 0.9}, "PBE0-D3(BJ)_entropy_at_298_K_J_per_mol_K": 142, "ωB97M-V_Gibbs_energy_at_1_bar_kJ_per_mol": {"298 K": 78, "500 K": 48, "700 K": 17}, "D3(BJ)_dispersion's_part_of_PBE0's_value_kJ_per_mol": 11.4}, "barrier": {"path": "One step, in the reactant's spin, in which a hydrogen moves from the ligand's β carbon to the centre, through a four-membered ring. No other mechanism was searched, and one may be faster.", "search": "It's the lowest found in 40 tries with the learned potential OrbMol-v2, refined in PBE0-D3(BJ). Only the potential's own saddle, which lies close by, was followed downhill to both sides.", "check_against_measurements": "This reaction counts as unchecked, as the check had too few cases like it. A check on 9 measured activation energies (of β-hydride elimination from alkyls of B, Al and Ga, and of the decay of SiH4, Si2H6 and GeH4) missed its marks, as only 5 gave a saddle in PBE0. With ωB97M-V added for such saddles, 9 of the same cases give one, and ωB97M-V is off by a mean of 10 kJ/mol (6.3%), and most on Si2H6, whose saddle lies under its products. Its changes between like molecules are 83% off, and too few are clear for a verdict.", "from_the_separate_reactants_to_the_saddle_without_tunnelling": {"enthalpy_at_298_K_kJ_per_mol": {"ωB97M-V": 154.1, "PBE0-D3(BJ)": 156.6, "r²SCAN-D4": 146.9, "ωB97M(2)": 153.9, "CCSD(T)": 152.4}, "agreement": "The 5 values agree on its sign. They span 10 kJ/mol, or 6% of ωB97M-V's.", "its_parts_kJ_per_mol": {"ωB97M-V electronic energy": 166.6, "spin–orbit shift": 0.0, "PBE0-D3(BJ) zero-point energy": -9.5, "heating to 298 K": -3.1}, "PBE0-D3(BJ)_entropy_at_298_K_J_per_mol_K": -23, "ωB97M-V_Gibbs_energy_at_1_bar_kJ_per_mol": {"298 K": 161, "500 K": 163, "700 K": 165}, "D3(BJ)_dispersion's_part_of_PBE0's_value_kJ_per_mol": -3.1}, "saddle_in_PBE0-D3(BJ)": {"imaginary_wavenumber_cm⁻¹": 274, "breaking": [{"bond": "C–H", "length_Å": 1.806, "order": 0.24}, {"bond": "Ti–C", "length_Å": 2.447, "order": 0.3}], "forming": [{"bond": "Ti–H", "length_Å": 1.731, "order": 0.58}], "moving_hydrogen's_intrinsic_charge_e": -0.22, "centre's_intrinsic_charge_e": 1.38, "atoms_Å": "Ti 0.000 0.000 0.000; C -2.287 -0.570 0.961; C -1.625 0.261 1.811; H -3.072 -0.201 0.314; H -2.281 -1.642 1.112; H -1.375 -0.888 -0.565; H -1.002 -0.132 2.602; H -1.805 1.327 1.792; C 0.810 -1.282 -2.693; O 0.773 -0.546 -1.519; H 0.997 -0.626 -3.549; H -0.137 -1.805 -2.857; H 1.613 -2.027 -2.654; C 0.127 3.067 0.401; O -0.048 1.798 -0.124; H -0.487 3.217 1.298; H -0.161 3.823 -0.337; H 1.173 3.242 0.677; C 2.235 -1.504 1.246; O 1.009 -0.839 1.245; H 2.126 -2.491 1.706; H 2.618 -1.634 0.227; H 2.974 -0.940 1.824"}}, "rates": {"method": "Transition-state theory for this one path, with no tunnelling or recrossing. It's capped where the step or its reverse would outrun the collisions of hard spheres 5 Å across. It's the forward rate alone, in the high-pressure limit, so a small molecule at a reactor's pressure can be far slower, and a surface far faster. The rates aren't checked against measurements, and an error of 10 kJ/mol changes one 8-fold at 300 °C. The methods share their entropies, whose error can be tenfold too, and isn't in the spread.", "200 °C": {"log10_of_the_rate_per_s": {"ωB97M-V": -5.0, "PBE0-D3(BJ)": -5.3, "r²SCAN-D4": -4.2, "ωB97M(2)": -5.0, "CCSD(T)": -4.8}, "spread_across_methods_in_powers_of_ten": 1.1, "in_ωB97M-V": {"set_by": "the saddle", "ΔH_kJ_per_mol": 153, "log10_of_the_prefactor_of_exp(−ΔH/RT)_per_s": 11.9}}, "300 °C": {"log10_of_the_rate_per_s": {"ωB97M-V": -1.9, "PBE0-D3(BJ)": -2.1, "r²SCAN-D4": -1.2, "ωB97M(2)": -1.9, "CCSD(T)": -1.7}, "spread_across_methods_in_powers_of_ten": 0.9, "in_ωB97M-V": {"set_by": "the saddle", "ΔH_kJ_per_mol": 153, "log10_of_the_prefactor_of_exp(−ΔH/RT)_per_s": 12.1}}, "400 °C": {"log10_of_the_rate_per_s": {"ωB97M-V": 0.3, "PBE0-D3(BJ)": 0.2, "r²SCAN-D4": 0.9, "ωB97M(2)": 0.4, "CCSD(T)": 0.5}, "spread_across_methods_in_powers_of_ten": 0.8, "in_ωB97M-V": {"set_by": "the saddle", "ΔH_kJ_per_mol": 153, "log10_of_the_prefactor_of_exp(−ΔH/RT)_per_s": 12.2}}}, "species": [{"species": "TiEt(OMe)3", "name": "ethyltrimethoxotitanium", "formula": "C5H14O3Ti", "spin": "singlet", "starts_relaxed": {"by the learned potential": 32, "by DFT, until clearly higher": 1}, "in_PBE0-D3(BJ)": {"bonds_to_the_centre": [{"ligand": "Et", "count": 1, "distances_Å": {"Ti–C": 2.08}, "bond_order": 0.85, "relaxed_force_constant_N_per_m": 191, "ligand's_intrinsic_charge_e": -0.34}, {"ligand": "OMe", "count": 3, "distances_Å": {"Ti–O": 1.782}, "bond_order": 0.99, "relaxed_force_constant_N_per_m": 364, "ligand's_intrinsic_charge_e": -0.37}], "angles_degrees": {"C–Ti–O": [105], "O–Ti–O": [114]}, "centre's_charge_e": {"intrinsic": 1.44, "Bader": 2.19}, "dipole_moment_D": 1.66, "highest_filled_level_eV": -6.68, "orbital_gap_eV": 6.2, "zero_point_energy_kJ_per_mol": 495.6, "entropy_at_298_K_J_per_mol_K": 531, "strongest_harmonic_infrared_bands_[cm⁻¹,km/mol]": [[647, 151], [660, 148], [1206, 1232], [1243, 172], [3009, 324]], "atoms_Å": "Ti 0.000 0.000 0.000; C -2.985 -0.474 -0.031; C -1.771 -0.666 0.865; H -3.125 0.577 -0.295; H -3.912 -0.813 0.444; H -2.883 -1.030 -0.966; H -1.620 -1.722 1.116; H -1.880 -0.123 1.811; C 0.158 -1.150 -2.867; O 0.161 -0.962 -1.492; H 0.025 -0.201 -3.398; H -0.657 -1.821 -3.154; H 1.101 -1.600 -3.192; C -0.038 3.092 -0.102; O -0.270 1.737 -0.296; H 0.731 3.258 0.660; H -0.958 3.588 0.223; H 0.292 3.560 -1.034; C 2.404 -0.958 1.697; O 1.263 -0.335 1.212; H 2.179 -1.477 2.635; H 2.792 -1.691 0.982; H 3.188 -0.220 1.895"}}, {"species": "TiH(OMe)3", "name": "hydridotrimethoxotitanium", "formula": "C3H10O3Ti", "spin": "singlet", "starts_relaxed": {"by the learned potential": 32, "by DFT, until clearly higher": 1}, "in_PBE0-D3(BJ)": {"bonds_to_the_centre": [{"ligand": "H", "count": 1, "distances_Å": {"Ti–H": 1.7}, "bond_order": 0.84, "relaxed_force_constant_N_per_m": 171, "ligand's_intrinsic_charge_e": -0.31}, {"ligand": "OMe", "count": 3, "distances_Å": {"Ti–O": 1.771}, "bond_order": 1.03, "relaxed_force_constant_N_per_m": 388, "ligand's_intrinsic_charge_e": -0.34}], "angles_degrees": {"H–Ti–O": [105], "O–Ti–O": [114]}, "centre's_charge_e": {"intrinsic": 1.35, "Bader": 2.19}, "dipole_moment_D": 2.7, "highest_filled_level_eV": -7.74, "orbital_gap_eV": 7.01, "zero_point_energy_kJ_per_mol": 345.5, "entropy_at_298_K_J_per_mol_K": 454, "strongest_harmonic_infrared_bands_[cm⁻¹,km/mol]": [[696, 357], [1208, 1349], [1744, 318], [3015, 270], [3088, 175]], "atoms_Å": "Ti 0.000 0.000 0.000; H -0.875 -1.439 -0.230; C 0.208 0.537 3.047; O -0.182 0.360 1.725; H 0.088 1.584 3.340; H 1.255 0.252 3.191; H -0.414 -0.078 3.703; C -1.522 2.304 -1.411; O -0.788 1.175 -1.065; H -0.889 3.020 -1.943; H -2.351 2.022 -2.066; H -1.933 2.793 -0.522; C 2.817 -0.372 -1.242; O 1.656 -0.406 -0.479; H 2.678 0.231 -2.144; H 3.640 0.053 -0.660; H 3.095 -1.387 -1.541"}}, {"species": "C2H4", "name": "ethylene", "formula": "C2H4", "smiles": "C=C", "spin": "singlet"}], "run_times": ["search over shapes, conformers and spins, with the learned potential OrbMol-v2, 3 runs (6 to 23 atoms): 14 to 131 s each on 4 vCPUs (AMD EPYC).", "PBE0-D3(BJ) relaxations and vibrations, in the DFT code, 2 runs (17 to 23 atoms): 99 to 268 s each on 8 vCPUs (AMD EPYC).", "single points in four functionals, with PBE0's charges and bond orders, in the DFT code, 3 runs (17 to 23 atoms): 61 to 224 s each on 8 vCPUs (AMD EPYC).", "PBE0-D3(BJ) relaxations and vibrations, in the DFT code (6 atoms): 10 s on 4 vCPUs (AMD EPYC).", "single points in four functionals, with PBE0's charges and bond orders, in the DFT code (6 atoms): 17 s on 4 vCPUs (AMD EPYC).", "CCSD(T) in a triple-zeta basis, and MP2 in a quadruple-zeta one, in the DFT code, 2 runs (23 atoms): 27 to 31 s each on one H200.", "CCSD(T) in a triple-zeta basis, and MP2 in a quadruple-zeta one, in the DFT code (17 atoms): 211 s on 16 vCPUs (AMD EPYC).", "CCSD(T) in a triple-zeta basis, and MP2 in a quadruple-zeta one, in the DFT code (6 atoms): 5 s on 4 vCPUs (AMD EPYC).", "search for the saddle point, with the learned potential OrbMol-v2 (23 atoms): 958 s on 4 vCPUs (AMD EPYC).", "PBE0-D3(BJ) saddle search and vibrations, in the DFT code (23 atoms): 183 s on 8 vCPUs (AMD EPYC)."]}